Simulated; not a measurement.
{"formula": "TlAlIrO6", "space_group": "P-31c", "property": "Mössbauer parameters", "of": {"nucleus": "193Ir"}, "method": {"name": "r²SCAN", "program": "dft", "known_error": "These runs use the DFT code's usual PAW data, as the ground state did."}, "notes": ["The hyperfine field rests on the calculated magnetic order, leaves out its orbital and dipolar parts, which can be as large, and isn't given as a value. It has hardly been tested at this nucleus, and may be several times off.", "Spin–orbit coupling is left out, which can move the gradients at and beside Tl and Ir. In our tests it moved some heavy elements' by next to nothing, and Bi's in Bi₂Se₃ by over half.", "The gradients are those of the magnetic state, whose order, uneven filling of the orbitals or slight distortion can give a site a gradient or an asymmetry that the structure's symmetry forbids.", "The gradient at Ir depends on how its open d shell is filled, which spin–orbit coupling, left out here, can change. In our tests on four salts of Fe with nearly degenerate d orbitals, the splittings were mostly 1.6 to 3 times too large.", "The remaining notes are on the crystal's structure and ground state.", "The magnetic orders were compared without spin–orbit coupling, which is strong on Ir, and can change which is lowest.", "r²SCAN can choose the wrong magnetic order, or give one to a crystal that really has none."], "caution": "The crystal's structure or ground state is in some doubt; see the notes after the results.", "structure": {"cell": {"a": 5.042, "c": 9.408}, "sites": [["Tl", "2b", 0, 0, 0], ["Al", "2c", "1/3", "2/3", 0.25], ["Ir", "2d", "2/3", "1/3", 0.25], ["O", "12i", 0.0045, 0.3698, 0.1402]], "relaxed_in": "r²SCAN", "starting_structure": "a calculated one from the Alexandria database"}, "values": {"sites": {"Ir": {"isomer_shift_mm_per_s": 0.83, "quadrupole_splitting_mm_per_s": 0.83, "Vzz_1e21_V_per_m2": 5.39, "asymmetry": 0.16, "Vzz_axis": "along c", "contact_hyperfine_field_T": null}}}, "ground_state": {"method": "r²SCAN", "program": "dft", "energy_above_hull_meV_per_atom": 62, "magnetic_order": "antiferromagnetic", "kind_of_order_is_decided_in_this_method": false}, "notes_on_the_results": {"notes": ["The parameters are for atoms at rest. Velocities are for the γ ray of 73 keV. The splitting has the sign of eQVzz, for the ground level's tabulated quadrupole moment Q of +751 mb (Stone, IAEA, INDC(NDS)-0833, 2021).", "At Ir the calculation gives a contact hyperfine field of size 73.4 T.", "By Löwdin's projections in the DFT code, Ir's d orbitals hold 6.56 electrons, and dxy + dx²−y² − (dxz + dyz)/2 − dz² is −0.04, with z along the axis of Vzz. These counts move charge from anions to cations, so they compare only between sites with like neighbours, and to about 0.03 electron. A positive imbalance makes Vzz more positive, but uneven p orbitals, which aren't counted, often outweigh it.", "The isomer shift is against Ir metal, from the density at the nucleus by a straight line that is fitted to the measured shifts of 7 sites. So few sites make the known error itself unsure, and five of them are complex ions, which we calculated in salts of our own choice.", "The remaining notes are on the crystal's structure and ground state.", "The magnetic order is undecided, since the states that were compared may fill their orbitals differently.", "The ground state's band edges weren't searched for again with spin–orbit coupling, so its gap with that may be too wide.", "Without a U, the gap in r²SCAN of a compound with moments on an open d shell can be several times too narrow."]}, "run_times": {"this_property": ["r²SCAN single point with electric field gradients (36 atoms, 90 k-points, spin-polarised): 22 s on 16 vCPUs (Intel Xeon).", "r²SCAN single point (36 atoms, 90 k-points, spin-polarised): 45 s on 16 vCPUs (Intel Xeon).", "Together these used 18 vCPU-minutes."]}}